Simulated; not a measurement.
{"formula": "BiScS3", "space_group": "P2_1/m", "property": "point defect", "of": {"defect": "Bi vacancy"}, "method": {"name": "r²SCAN+rVV10 supercell at one k-point, searched from several starting structures in PBEsol, corrected for its size, and set against HSE06's band edges", "program": "VASP 6.6.1, with our DFT code for the band edges and the permittivity, and pydefect 0.10.1 for the correction"}, "notes": ["Charges from +3 to −3 were calculated, in a supercell of 50 atoms whose images lie 10.0 Å apart. There, at one mean-value k-point, away from Γ, VASP relaxed 53 defect structures with PBEsol, and then, with r²SCAN+rVV10, the best at each charge that the defect held. A relaxation stops, often at its first step in the second functional, once it is predicted to gain under 4 meV more in the first or 8 meV in the second, and that gain is counted. One that runs out of steps may have up to 50 meV left. The size correction (after Kumagai and Oba) uses a static permittivity of 13 to 47 by axis.", "The remaining notes are on the crystal's structure and ground state.", "Without spin–orbit coupling, the gap in r²SCAN+rVV10 of a compound of Pb, Bi or Po can be far wider than the real one, as it is in PbTe and Bi₂Te₃.", "With spin–orbit coupling a gap in r²SCAN+rVV10 is usually too narrow, so it needn't be nearer the real one than the gap without."], "caution": "Some of these results are doubtful; see the notes after them.", "values": {"host_band_gap_eV": 1.81, "stable_charges": [3, 1, -1, -3], "further_charges_may_be_stable": true, "transition_levels": [{"charges": "+3/+1", "above_valence_band_eV": 0.06, "below_conduction_band_eV": 1.76}, {"charges": "+1/-1", "above_valence_band_eV": 0.66, "below_conduction_band_eV": 1.15}, {"charges": "-1/-3", "above_valence_band_eV": 0.92, "below_conduction_band_eV": 0.9}], "formation_energy_with_fermi_level_at_valence_band_top_eV": {"+3": 0.53, "+1": 0.64, "0": 1.73, "-1": 1.96, "-3": 3.79}, "formation_energy_with_fermi_level_in_mid_gap_eV": 1.06, "growth_for_these_energies": {"favours_the_defect": "most", "chemical_potentials_from_elements_at_0_K_eV": {"Bi": -1.13}, "in_equilibrium_with": ["the phases into which the crystal would decompose, in its place", "elemental S", "solid Bi₂S₃ from the Materials Project"]}, "opposite_growth": {"chemical_potentials_from_elements_at_0_K_eV": {"Bi": 0.0}, "in_equilibrium_with": ["the phases into which the crystal would decompose, in its place", "elemental Bi"], "adds_to_formation_energy_eV": 1.13}, "capture_of_a_carrier": {"charge_before": 0, "captures": "hole", "zero_phonon_line_eV": 1.09, "relaxation_energy_eV": 0.63, "mean_phonon_energy_meV": 17, "huang_rhys_factor": 37.3, "classical_barrier_to_nonradiative_capture_eV": 0.08, "emission_peak_if_radiative_eV": 0.46, "emission_width_at_300_K_eV": 0.43}}, "structure": {"cell": {"a": 6.365, "b": 3.831, "c": 10.6, "beta": 103.85}, "sites": [["Bi", "2e", 0.1316, 0.25, 0.1599], ["Sc", "2e", 0.2622, 0.25, 0.5174], ["S", "2e", 0.5184, 0.25, 0.3557], ["S", "2e", 0.7262, 0.25, 0.9698], ["S", "2e", 0.9536, 0.25, 0.6301]], "relaxed_in": "r²SCAN+rVV10", "starting_structure": "a calculated one from the Alexandria database"}, "ground_state": {"method": "r²SCAN+rVV10", "program": "our DFT code", "energy_above_hull_meV_per_atom": 50, "magnetic_order": "none"}, "notes_on_the_results": {"notes": ["Aligned by the mean electrostatic potential, HSE06's valence-band top lies 0.22 eV below r²SCAN+rVV10's, and its conduction-band bottom 0.24 eV above r²SCAN+rVV10's, whose gap is 1.35 eV with the supercell's settings. These values leave out spin–orbit coupling, which narrows the ground state's gap by 0.29 eV. Unless it is said below, a deep level stays put while those edges move, so its depth changes by that edge's shift.", "The level (+3/+1) is where those two charges cross, but the charge +2 may be stable between them, since its electron might trap itself in so polar a crystal, and no distortion that would trap it was calculated. The charge of +1 may not be stable at all, since the state at a charge of +2 may lie lower. The level (+1/−1) takes more than one electron at once (negative U), and there the charge 0 lies 0.43 eV higher. The level (−1/−3) takes more than one electron at once (negative U), and there the charge −2 lies 0.38 eV higher with its hole self-trapped (and its self-interaction taken out).", "At a charge of −3, its 6 nearest S (at first 2.64 to 3.08 Å away) move about 0.05 Å outwards. At a charge of −1, one S atom nearby moves 1.1 Å towards the site, and then has 1 S at 2.06 Å, while one other S atom moves 0.9 Å towards the site. At a charge of +1, one S atom nearby moves 2.4 Å, into the empty site, and then has 2 S at 2.07 to 2.10 Å. At a charge of +3, one S atom nearby moves 3.5 Å, into the empty site, and then has 3 S at 2.02 to 2.24 Å.", "These energies put the crystal 50 meV per atom above its competing phases of other formulas, so it is taken as level with them, which narrows the chemical potentials' range or fixes them.", "At a charge of 0 the defect can capture a hole from the valence-band top, which frees 1.09 eV. The atoms then move, by 7.8 amu^½ Å in mass-weighted distance, and give 0.63 eV to phonons, so the emission peaks at 0.46 eV. Of that relaxation, 0.13 eV is the correction for the cell's size, mostly for the ions' polarisation beyond it. The motion and its forces are only those within the cell. By the forces that set off that motion, the phonons' mean energy is 17 meV, and so the Huang–Rhys factor is 37. That makes the band 0.24 eV wide at half its height in the cold, and 0.43 eV at 300 K. The two states' parabolas cross 0.08 eV up, which is the classical barrier to capture without light. Any error in HSE06's gap passes into these energies. This capture is at the level (+1/0), 1.09 eV above the valence-band top and 0.72 eV below the conduction-band bottom. That isn't among the levels above, since the state at a charge of 0 misses being stable by 0.43 eV where it comes nearest. In that state, with one unpaired electron and 63% of the atoms' spin on one Bi, one S atom nearby moves 2.4 Å, into the empty site, and then has 2 S at 2.06 to 2.11 Å. Stiff modes rule the phonons' mean energy, so the Huang–Rhys factor is a lower bound. In our tests in GaN, this method's emission peaks were 0.15 to 0.9 eV too low.", "At a charge of +3 at least one starting structure didn't settle, or rearranged the whole cell, and is left out. At a charge of −1 or above, the vacancy's holes can bond the anions around it in many ways. So further starting structures brought those anions together, or moved one towards the empty site. The most promising new structures, if any, were also relaxed in r²SCAN+rVV10, and count where it finds them clearly lower. A still lower one isn't ruled out.", "These further numbers aren't settled. A state at a charge of +2 isn't counted, since this method can't put a further, loosely held hole on the same footing as the trapped first one. If it is counted, then by r²SCAN+rVV10's own states, at +3, +2, +1, 0, −1, −2 and −3, without the trapped one, the metastable (+3/+2) lies 0.08 eV above the valence-band top.", "With the Fermi level at the valence-band top, the formation energy is 3.26 eV at a charge of −2. By these runs that charge is never stable.", "With the Fermi level less than 0.55 eV below the conduction-band bottom its energy is below zero, so it would form until it had pushed the Fermi level back.", "The level (+3/+1) lies inside r²SCAN's own valence band, and would leave the gap if it moved with that edge to HSE06's. The level (+3/+1) lies so near the valence-band top that the charge +3 may not be stable. At a charge of +3 it has in effect become S on Bi's site beside a vacancy of S. No barrier to that change was calculated, so a plain vacancy may persist, with other levels. Only the nearest neighbours are listed, so longer bonds may be left out."], "on_the_method": {"known_error": "This sort of defect wasn't checked systematically, but donors' levels deeper than 0.1 eV were 0.4 eV from measured ones on average, and anion vacancies' 0.6 eV; formation energies were 0.5 eV off for Schottky and Frenkel pairs, nearly all in halides, and a like calculation of neutral oxygen vacancies was 0.8 eV off."}}, "run_times": {"this_property": ["Our DFT code, r²SCAN single point, 2 runs (10 atoms): 9 s (36 k-points) and 20 s (150 k-points) on 4 vCPUs (AMD EPYC).", "Our DFT code, r²SCAN single point with band energies (10 atoms, 36 k-points, bands at 101 k-points): 8 s on 16 vCPUs (AMD EPYC).", "Our DFT code, r²SCAN single point with band energies, 2 runs (10 atoms, 36 k-points): 10 s (bands at 24 k-points) and 13 s (bands at 10 k-points) on 4 vCPUs (AMD EPYC).", "Our DFT code, HSE06 single point with band energies (10 atoms, 60 k-points, bands at 1 k-point): 2.0 min on 16 vCPUs (AMD EPYC).", "Our DFT code, r²SCAN single point with band energies (10 atoms, 80 k-points, bands at 4 k-points): 11 s on 4 vCPUs (AMD EPYC).", "Our DFT code, r²SCAN DFPT Γ-point phonons, permittivity and Born charges with their ground state (10 atoms, 60 k-points, further k-points of its own for the field's response): 32 s on 16 vCPUs (AMD EPYC).", "pydefect, finite-size charge corrections, 65 runs: 2 to 4 s each on 4 vCPUs (AMD EPYC), summing to 2.8 min.", "Its runs, timed or not, include those on the perfect crystal, and any on an element, but not those behind its hull of competing phases."]}}